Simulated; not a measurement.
{"formula": "NaAgHgBr4", "space_group": "Imma", "property": "spin–orbit splittings at the band edges", "method": {"name": "r²SCAN with spin–orbit coupling", "program": "dft", "known_error": "In our tests on 11 semiconductors with no atom heavier than tellurium, r²SCAN's split-off energies were typically 5% under the measured ones (in Carrier and Wei, arXiv:cond-mat/0403409), while its gaps are usually too narrow, and its spin splittings have had only one test against measurement (Sakano et al., arXiv:1205.3005)."}, "notes": ["The bands, and so the gap, were made self-consistent with spin–orbit coupling, with no atom moved.", "The crystal has an inversion, which with time reversal keeps every level twofold, so no band's spins are split.", "The remaining notes are on the crystal's structure and ground state.", "r²SCAN+rVV10 puts Cu's and Ag's filled d levels too high, so such a compound's gap is typically 1 to 2 eV too narrow, and can close."], "caution": "Some of these results are doubtful; see the notes after them.", "structure": {"cell": {"a": 8.292, "b": 8.41, "c": 11.608}, "sites": [["Na", "4a", 0, 0, 0], ["Ag", "4c", 0.25, 0.25, 0.25], ["Hg", "4e", 0, 0.25, 0.6276], ["Br", "8h", 0, 0.0157, 0.2505], ["Br", "8i", 0.2403, 0.25, 0.0068]], "relaxed_in": "r²SCAN+rVV10", "starting_structure": "a calculated one from the Alexandria database"}, "values": {"r²SCAN_gap_without_the_coupling_eV": 1.17, "r²SCAN_gap_with_the_coupling_eV": 1.16, "valence_top_at": "Γ", "conduction_bottom_at": "Γ", "valence_spin_splitting_meV": 0, "valence_spin_splitting_coefficient_α_eV_Å": 0, "conduction_spin_splitting_meV": 0, "conduction_spin_splitting_coefficient_α_eV_Å": 0}, "ground_state": {"method": "r²SCAN+rVV10", "program": "dft", "energy_above_hull_meV_per_atom": 31, "magnetic_order": "none"}, "notes_on_the_results": {"notes": ["Without the coupling, the valence edge at Γ has three levels within 31 meV. With it, the second pair of levels there lies 12 meV lower than the first, and the third 62 meV lower. The closest fit to one threefold level has a split-off energy of 52 meV. That doesn't count as a value, since without the coupling another level lies only 217 meV beyond them, and may be among those pairs.", "Without the coupling, the conduction edge isn't a threefold level that lies clear of the other bands, so it gets no split-off energy."]}, "run_times": {"this_property": ["r²SCAN single point, 2 runs (14 atoms): 7 s (3×3×3 k-mesh) and 25 s (5×5×5 k-mesh) on 4 vCPUs (Intel Xeon).", "r²SCAN single point with band energies (14 atoms, 3×3×3 k-mesh, bands at 55 k-points): 12 s on 16 vCPUs (Intel Xeon).", "r²SCAN single point with band energies (14 atoms, 3×3×3 k-mesh, bands at 4 k-points): 7 s on 4 vCPUs (Intel Xeon).", "r²SCAN+SOC single point with band energies (14 atoms, 3×3×3 k-mesh, with a search for the band edges over many further k-points): 7 s on 16 vCPUs (AMD EPYC).", "Together these used 7.7 vCPU-minutes."]}}